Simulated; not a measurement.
{"subject": "A step of wet etching: the Si–Br bond of Si(SiH₃)₃–Br, attacked in water by F⁻, with no further water molecules", "context": "The cluster is a free molecule that stands for one site of silicon after a halogen's etch, with no lattice to hold it. The etchant is met in ammonium fluoride and buffered HF. Clusters and etchants are crossed systematically, so this needn't be a workable etch, and one step's rate isn't a film's etch rate.", "cluster_smiles": "[SiH3][Si:1]([SiH3])([SiH3])[Br:2]", "etchant_smiles": "[F-:3]", "numbered_atoms": "1 is the centre, 2 leaves it, and 3 or an atom like it attacks. Protons on N, O, S and halogens are free to move, so the names are of the starting forms.", "total_charge": -1, "method": {"search": "A learned potential (OrbMol-v2), with a correction for the solvent that we fitted to DFT, searched at random for the complexes, intermediates and saddles, with protons passing directly or by way of the other molecules. It kept only paths on which the named etchant breaks the named bond, though a water may bind the centre too, and which leave the cluster's other bonds whole. So an attack by another of the molecules, on another bond or on a capping group may be faster. Most of that search ran on a quicker network that we taught to copy the potential, which then refined the lowest. All structures are closed shells, so no path by way of radicals, or of the solid's own electrons and holes, was searched.", "structures_and_vibrations": "B3LYP-D4 in PySCF, in a C-PCM continuum of water with SMD's radii (but at least 2 Å for metals), then converged the lowest candidates, followed each saddle downhill to both its ends by relaxations in short steps, and gave the vibrations, by differences of its forces. Its basis is def2-SVP on H to F, and def2-TZVP on heavier atoms without the main groups' f functions, with diffuse functions on N, chalcogens and halogens. Every structure, vibration and energy here is from DFT or beyond. ", "energies": "Final energies are single points by PySCF, in the def2-TZVPD basis with density fitting, in SMD's continuum of water at 25 °C, with SMD18's radii for Br and I and at least 2 Å for each metal. Elements past Kr have def2's scalar-relativistic core potentials, and there is no other relativity, no spin–orbit coupling and no counterpoise correction. The second continuum is C-PCM, with 1.2 times the van der Waals radii (1.32 Å for H, and at least 2.4 Å for metals) and no surface tensions. The values in a vacuum are on the same structures. There most ions with two or more negative charges don't bind their last electrons, which only the basis holds in. CCSD(T) is a composite estimate of its basis limit in a vacuum, with ωB97M-V's solvation energy added: Hartree–Fock in quadruple zeta, MP2's correlation extrapolated from triple and quadruple zeta (both by PySCF), and Psi4's DLPNO-CCSD(T) less its local MP2 in triple zeta, with its normal cut-offs, but for a tight one on pairs and looser ones on triples. The bases are jun-cc-pV(n+d)Z for H, B to F and Al to Cl, cc-pwCVnZ for the d block, and aug-cc-pwCVnZ less its highest diffuse shell for the heavier p block, with core potentials from Cu on. The d block's outer cores and the heavier p block's d shells are correlated, and other cores are frozen. On 14 small reactions of ours, the local approximation was 0.014 eV (0.6% of their mean size) from canonical CCSD(T) on average, and at most 0.04 eV (3%), and bound every complex a little too weakly.", "charges_and_bond_orders": "Charges, Wiberg's bond orders (both in intrinsic atomic orbitals) and frontier levels are ωB97M-V's in SMD. Atoms are numbered by their lines in that point's own structure, and angles are in degrees.", "free_energies": "A free energy adds to each method's energy the zero-point and thermal terms of a rigid rotor and harmonic oscillator, with Grimme's free-rotor entropy for soft modes, at 1 mol/L. Each state is the lowest arrangement that was found for it, with no symmetry number or entropy of conformers, so values are for one bond. Changes of conformer and of hydrogen bonds, the moves of protons away from an intermediate's centre or within the reactants' and products' complexes, and a metal's uptake of water are all taken to be fast.", "barriers_and_rates": "The barrier is the largest rise in free energy along the path, from the separate reactants, their complex, or any intermediate that is reached before that rise's top. B3LYP-D4, with estimated thermal terms, judges which minima off the path are so reached. But where such a minimum seemed deep enough to raise the barrier, and its way in lay within about 30 kJ/mol of that top, ωB97M-V at 25 °C settles it for all methods. Every method's barrier is along the path that is lowest by ωB97M-V, which needn't be its own lowest. Rates are Eyring's, with no tunnelling or recrossing. The continuum is that of pure water at 25 °C at every temperature, which is a rough stand-in for a hot or concentrated bath, and its own entropy is counted in the energy. Bringing molecules together costs a gas's entropy here, so a barrier from the separate reactants probably grows too fast with temperature, by roughly 15 kJ/mol in 100 K, and these rates give no reliable activation energy."}, "known_errors": "These calculations missed their check against measurements, in every method. On 31 measured rates of molecules in water, ωB97M-V's barriers are 13 kJ/mol (17%) off on average, which is over a hundredfold in rate. It orders 49 of 53 clearly different pairs of molecules' rates rightly, but its differences are about as far off as the measured ones are large. Against 19 etch rates of Si, Ge and their compounds, each taken as one site's barrier, it's 27 kJ/mol (30%) off, and orders only 16 of 21 clear pairs rightly, so it doesn't predict selectivities. Its 22 activation energies are 30 kJ/mol (51%) too low on average. No molecule tested an oxidation, fluoride's attack on Si, or any bond of Si or Ge but Si–O, and nothing tested HfO₂, ZrO₂, a low-k film or any III–V compound but AlN. The continuum alone hydrates a small ion too weakly, so with few waters the separate reactants lie too high, by tens of kJ/mol where there are none, and the levels above them are too low. The barrier can still be much higher, with so little water to carry a proton or hydrate the group that leaves. In our own tests, three new searches in place of the one, with an earlier and less thorough way of following them up, moved 102 barriers by 4 kJ/mol (6%) on average, 13 of them by over 10, and by at most 26. Converging and vibrating the structures again in a triple-zeta basis on every atom moved 21 smaller cases' barriers by 1.2 kJ/mol (1.4%) on average, and by at most 4. The forces leave out the grid's response. Adding it, on a finer grid, moved 34 structures' free energies by 0.3 kJ/mol on average (0.4% of a typical barrier), and by at most 3.", "separate_reactants": {"about": "The zero of every level is the cluster alone at 1 mol/L, and the etchant together with its waters at 1 mol/L, each in the continuum.", "cluster": {"centre": "Si2", "centre's_charge": 0.14, "centre's_neighbours": [{"atoms": "Si2–Br5", "group": "Br, which leaves", "length_ang": 2.303, "bond_order": 0.86, "charge": -0.32, "hydrogen_bonds_accepted": 0}, {"atoms": "Si2–Si1", "group": "SiH₃", "length_ang": 2.346, "bond_order": 0.97, "charge": 0.42, "angle_from_the_leaving_atom": 106}, {"atoms": "Si2–Si3", "group": "SiH₃", "length_ang": 2.346, "bond_order": 0.97, "charge": 0.42, "angle_from_the_leaving_atom": 106}, {"atoms": "Si2–Si4", "group": "SiH₃", "length_ang": 2.346, "bond_order": 0.97, "charge": 0.42, "angle_from_the_leaving_atom": 106}], "highest_filled_eV": -9.547, "lowest_empty_eV": 0.407}, "etchant_with_its_waters": {"molecules": "F⁻", "highest_filled_eV": -10.196}}, "mechanism": "direct: no adduct of the new group was found to lie on the path", "lowest_path_found": [{"point": "the reactants' complex", "molecules": "Si₄H₉Br + F⁻", "free_energy_at_25_C_kJ_per_mol": {"ωB97M-V": 16.4, "PBE0-D3(BJ)": 17.0, "r²SCAN-D4": 15.1, "LC-ωPBE-D3(BJ)": 17.8, "CCSD(T)": 17.2, "ωB97M-V in C-PCM": 16.2}, "energy_without_thermal_terms_by_ωB97M-V_kJ_per_mol": -3.1, "centre": "Si2", "centre's_charge": 0.14, "centre's_neighbours": [{"atoms": "Si2–Br5", "group": "Br, which leaves", "length_ang": 2.305, "bond_order": 0.85, "charge": -0.32, "hydrogen_bonds_accepted": 0}, {"atoms": "Si2–Si1", "group": "SiH₃", "length_ang": 2.346, "bond_order": 0.97, "charge": 0.42, "angle_from_the_leaving_atom": 105}, {"atoms": "Si2–Si3", "group": "SiH₃", "length_ang": 2.346, "bond_order": 0.97, "charge": 0.42, "angle_from_the_leaving_atom": 105}, {"atoms": "Si2–Si4", "group": "SiH₃", "length_ang": 2.346, "bond_order": 0.97, "charge": 0.42, "angle_from_the_leaving_atom": 106}]}, {"point": "held point 1", "what": "No lower saddle was found for this part, in which Si2–F6 forms and Si2–Br5 breaks. In its place this is the structure relaxed with Si2–F6 held apart, from which DFT falls to the bonded side when it's let go.", "force_left_on_that_bond_eV_per_ang": 0.11, "free_energy_at_25_C_kJ_per_mol": {"ωB97M-V": 19.2, "PBE0-D3(BJ)": 22.9, "r²SCAN-D4": 17.4, "LC-ωPBE-D3(BJ)": 24.1, "CCSD(T)": 21.6, "ωB97M-V in C-PCM": 20.0}, "energy_without_thermal_terms_by_ωB97M-V_kJ_per_mol": -6.3, "centre": "Si2", "centre's_charge": 0.14, "centre's_neighbours": [{"atoms": "Si2–Br5", "group": "Br, which leaves", "length_ang": 2.315, "bond_order": 0.84, "charge": -0.34, "hydrogen_bonds_accepted": 0}, {"atoms": "Si2–Si1", "group": "SiH₃", "length_ang": 2.344, "bond_order": 0.98, "charge": 0.42, "angle_from_the_leaving_atom": 104}, {"atoms": "Si2–Si3", "group": "SiH₃", "length_ang": 2.356, "bond_order": 0.96, "charge": 0.45, "angle_from_the_leaving_atom": 107}, {"atoms": "Si2–Si4", "group": "SiH₃", "length_ang": 2.345, "bond_order": 0.98, "charge": 0.43, "angle_from_the_leaving_atom": 104}, {"atoms": "Si2–F6", "group": "F", "length_ang": 3.676, "bond_order": 0, "charge": -0.96, "hydrogen_bonds_accepted": 0, "angle_from_the_leaving_atom": 167}]}, {"point": "the products' complex", "molecules": "Si₄H₉F + Br⁻", "free_energy_at_25_C_kJ_per_mol": {"ωB97M-V": -120.4, "PBE0-D3(BJ)": -109.2, "r²SCAN-D4": -118.7, "LC-ωPBE-D3(BJ)": -105.0, "CCSD(T)": -115.9, "ωB97M-V in C-PCM": -133.5}, "energy_without_thermal_terms_by_ωB97M-V_kJ_per_mol": -154.8, "centre": "Si2", "centre's_charge": 0.5, "centre's_neighbours": [{"atoms": "Si2–Br5", "group": "Br, which leaves", "length_ang": 3.009, "bond_order": 0.19, "charge": -0.73, "hydrogen_bonds_accepted": 0}, {"atoms": "Si2–Si1", "group": "SiH₃", "length_ang": 2.344, "bond_order": 0.97, "charge": 0.39}, {"atoms": "Si2–Si3", "group": "SiH₃", "length_ang": 2.344, "bond_order": 0.97, "charge": 0.39}, {"atoms": "Si2–Si4", "group": "SiH₃", "length_ang": 2.343, "bond_order": 0.97, "charge": 0.39}, {"atoms": "Si2–F6", "group": "F", "length_ang": 1.693, "bond_order": 0.51, "charge": -0.63, "hydrogen_bonds_accepted": 0}]}], "barrier": {"at_25_C_kJ_per_mol": {"ωB97M-V": 19.2, "PBE0-D3(BJ)": 22.9, "r²SCAN-D4": 17.4, "LC-ωPBE-D3(BJ)": 24.1, "CCSD(T)": 21.6, "ωB97M-V in C-PCM": 20.0}, "range_over_the_methods_kJ_per_mol": 6.7, "that_range_as_percent_of_ωB97M-V's_barrier": 35, "by_ωB97M-V_it_runs": "from the separate reactants to held point 1", "its_parts_by_ωB97M-V_kJ_per_mol": {"energy_in_a_vacuum": -95.2, "the_continuum": 89.0, "zero_point_energy": 1.4, "thermal_enthalpy": 0.1, "minus_T_times_entropy": 24.0}, "the_same_rise_by_the_structures'_B3LYP-D4_kJ_per_mol": 22.4}, "rates": [{"celsius": 25, "barrier_by_ωB97M-V_kJ_per_mol": 19.2, "log10_of_the_rate_per_second_with_1_mol_per_L_of_etchant": {"ωB97M-V": 9.4, "PBE0-D3(BJ)": 8.8, "r²SCAN-D4": 9.7, "LC-ωPBE-D3(BJ)": 8.6, "CCSD(T)": 9.0, "ωB97M-V in C-PCM": 9.3}, "log10_of_the_dilute_rate_constant_from_the_separate_reactants_by_ωB97M-V_L_per_mol_s": 9.4}, {"celsius": 80, "barrier_by_ωB97M-V_kJ_per_mol": 23.8, "log10_of_the_rate_per_second_with_1_mol_per_L_of_etchant": {"ωB97M-V": 9.3, "PBE0-D3(BJ)": 8.8, "r²SCAN-D4": 9.6, "LC-ωPBE-D3(BJ)": 8.6, "CCSD(T)": 9.0, "ωB97M-V in C-PCM": 9.2}}], "net_reaction": {"about": "That bond's reaction with the neutral reagent, between separate molecules in the continuum with no explicit water, each at 1 mol/L but for water, which is pure. Against eight measured equilibria, ωB97M-V's net reactions are 28 kJ/mol (109%) too favourable for the four in which HF replaces a borate's OH, and 6 (47%) off on average for the rest. Against the NBS tables (Wagman et al., J. Phys. Chem. Ref. Data 11, Suppl. 2, 1982), ωB97M-V in SMD hydrates a lone HF 14 kJ/mol (43%) too weakly, and a water 4 kJ/mol (16%) too strongly, which by itself makes the side with HF too high.", "smiles": "F + [SiH3][Si]([SiH3])([SiH3])Br >> Br + F[Si]([SiH3])([SiH3])[SiH3]", "free_energy_at_25_C_kJ_per_mol": {"ωB97M-V": -4.9, "PBE0-D3(BJ)": 5.1, "r²SCAN-D4": -7.2, "LC-ωPBE-D3(BJ)": -0.6, "CCSD(T)": -0.7, "ωB97M-V in C-PCM": -8.6}, "energy_without_thermal_terms_by_ωB97M-V_kJ_per_mol": 3.7}, "starts_in_the_search": 14019, "doubts": ["Some of these results are doubtful; see the notes after them."], "series": ["Si–Br, with H or SiH₃ on the centre, in which what changes is the number of SiH₃ groups on the centre", "Si(SiH₃)₃–Br with each etchant"], "structures_ang": {"the separate cluster": ["Si 1.921 -0.595 1.038", "Si -0.146 0.277 0.353", "Si -1.798 -1.371 0.111", "Si 0.032 1.670 -1.526", "Br -0.856 1.632 2.076", "H 1.742 -1.371 2.292", "H 2.877 0.517 1.278", "H 2.455 -1.486 -0.024", "H -1.923 -2.139 1.376", "H -3.098 -0.729 -0.208", "H -1.415 -2.291 -0.992", "H 0.496 0.867 -2.688", "H -1.294 2.265 -1.833", "H 1.008 2.754 -1.251"], "the reactants' complex": ["Si 0.105 1.727 -1.260", "Si -0.418 0.219 0.458", "Si -2.257 -1.143 -0.060", "Si 1.419 -1.007 1.249", "Br -1.101 1.520 2.234", "F 4.155 0.649 -1.499", "H 1.181 2.646 -0.812", "H 0.556 0.975 -2.459", "H -1.108 2.515 -1.599", "H -2.607 -1.974 1.120", "H -1.913 -2.028 -1.203", "H -3.418 -0.292 -0.425", "H 0.984 -1.842 2.399", "H 2.490 -0.079 1.691", "H 1.931 -1.885 0.166"], "held point 1": ["Si 0.339 2.218 0.501", "Si -0.429 0.198 -0.406", "Si -1.406 -1.240 1.185", "Si 1.120 -0.844 -1.825", "Br -2.125 0.849 -1.841", "F 1.661 -1.325 2.207", "H 1.491 1.978 1.407", "H -0.762 2.859 1.267", "H 0.758 3.128 -0.597", "H -1.276 -0.697 2.558", "H -0.847 -2.610 1.098", "H -2.858 -1.318 0.859", "H 1.515 0.103 -2.901", "H 0.490 -2.040 -2.442", "H 2.329 -1.260 -1.070"], "the products' complex": ["Si 1.601 -0.412 1.579", "Si 0.391 0.096 -0.362", "Si -0.761 -1.705 -1.322", "Si -0.767 2.133 -0.324", "Br -1.788 -0.428 1.646", "F 1.615 0.397 -1.492", "H 3.066 -0.339 1.281", "H 1.335 -1.789 2.067", "H 1.342 0.553 2.678", "H -2.172 -1.369 -1.642", "H -0.729 -2.918 -0.465", "H -0.105 -2.076 -2.615", "H -2.179 1.991 -0.762", "H -0.733 2.780 1.012", "H -0.115 3.084 -1.278"]}, "notes_on_the_results": {"doubts": ["The highest point of the climb is held point 1, and no saddle, so the barrier is only a rough one."]}, "run_times": ["search by a learned potential (OrbMol-v2) plus a model of solvation, 3 runs (14 to 15 atoms): 19 to 898 s each on 16 vCPUs (AMD EPYC).", "convergence of saddles, with the descents to their ends, by B3LYP-D4 in C-PCM water, in PySCF (15 atoms): 2,553 s on 8 vCPUs (AMD EPYC).", "relaxation of the lowest candidates by B3LYP-D4 in C-PCM water, in PySCF, 3 runs (14 to 15 atoms): 30 to 258 s each on 8 vCPUs (AMD EPYC, Intel Xeon).", "vibrations by B3LYP-D4 in C-PCM water, in PySCF, 5 runs (14 to 15 atoms): 146 to 188 s each on 16 vCPUs (AMD EPYC, Intel Xeon).", "relaxation of the lowest candidates by B3LYP-D4 in C-PCM water, in PySCF, 4 runs (1 to 14 atoms): 10 to 28 s each on 4 vCPUs (AMD EPYC).", "search by a learned potential (OrbMol-v2) plus a model of solvation, 2 runs (2 atoms): 11 to 18 s each on 4 vCPUs (AMD EPYC).", "vibrations by B3LYP-D4 in C-PCM water, in PySCF, 2 runs (2 atoms): 7 s each on 4 vCPUs (AMD EPYC).", "def2-TZVPD single points in PySCF, in four functionals in SMD water, and in ωB97M-V also in C-PCM and a vacuum, 8 runs (1 to 15 atoms): 8 to 267 s each on 4 vCPUs (AMD EPYC, Intel Xeon)."]}